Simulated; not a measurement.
{"formula": "Ti6Pd5Au", "space_group": "Immm", "property": "electric field gradients and quadrupole couplings", "method": {"name": "r²SCAN", "program": "our DFT code", "known_error": "These runs use our DFT code's usual PAW data, as the ground state did."}, "notes": ["The gradients are for atoms at rest. Vzz is the tensor's principal value of largest size. A coupling is the size of eQVzz/h, for the isotope's tabulated quadrupole moment Q (Stone, IAEA, INDC(NDS)-0833, 2021). A site's number counts its element's sites in the structure's order.", "Spin–orbit coupling is left out, which can move the gradients at and beside Au. In our tests it moved some heavy elements' by next to nothing, and Bi's in Bi₂Se₃ by over half.", "The gradients are those of the magnetic state, whose order, uneven filling of the orbitals or slight distortion can give a site a gradient or an asymmetry that the structure's symmetry forbids. Where it makes a site's atoms differ, the largest is given. An NQR line leaves out the hyperfine field of that order, which would split it.", "The remaining notes are on the crystal's structure and ground state.", "r²SCAN can give a metal moments that are too large, or that the real one lacks, and can choose the wrong order."], "structure": {"cell": {"a": 4, "b": 7.817, "c": 12.003}, "sites": [["Ti", "4g", 0, 0.2445, 0], ["Ti", "8l", 0, 0.2529, 0.3324], ["Pd", "2b", 0, 0.5, 0.5], ["Pd", "4i", 0, 0, 0.1675], ["Pd", "4j", 0.5, 0, 0.3331], ["Au", "2c", 0.5, 0.5, 0]], "relaxed_in": "r²SCAN", "starting_structure": "a calculated one from the Alexandria database"}, "values": {"sites": {"Ti1": {"Vzz_1e21_V_per_m2": 0.68, "asymmetry": 0.23, "isotope": "49Ti", "quadrupole_coupling_size_MHz": 4.07, "highest_NQR_line_MHz": 0.868}, "Ti2": {"Vzz_1e21_V_per_m2": 0.61, "asymmetry": 0.26, "isotope": "49Ti", "quadrupole_coupling_size_MHz": 3.66, "highest_NQR_line_MHz": 0.778}, "Pd1": {"Vzz_1e21_V_per_m2": -0.76, "asymmetry": 0.63, "isotope": "105Pd", "quadrupole_coupling_size_MHz": 12.1, "highest_NQR_line_MHz": 3.41}, "Pd2": {"Vzz_1e21_V_per_m2": -0.68, "asymmetry": 0.32, "isotope": "105Pd", "quadrupole_coupling_size_MHz": 10.8, "highest_NQR_line_MHz": 3.17}, "Pd3": {"Vzz_1e21_V_per_m2": -1.68, "asymmetry": 0.01, "isotope": "105Pd", "quadrupole_coupling_size_MHz": 26.9, "highest_NQR_line_MHz": 8.06}, "Au": {"Vzz_1e21_V_per_m2": -11.4, "asymmetry": 0.01, "Vzz_axis": "along b", "isotope": "197Au", "quadrupole_coupling_size_MHz": 151, "highest_NQR_line_MHz": 75.6}}}, "ground_state": {"method": "r²SCAN", "program": "our DFT code", "energy_above_hull_meV_per_atom": 21, "magnetic_order": "antiferromagnetic"}, "notes_on_the_results": {"notes": ["By Löwdin's projections in our DFT code, Au's d orbitals hold 9.53 electrons, and dxy + dx²−y² − (dxz + dyz)/2 − dz² is +0.03, with z along the axis of Vzz. These counts move charge from anions to cations, so they compare only between sites with like neighbours, and to about 0.03 electron. A positive imbalance makes Vzz more positive, but uneven p orbitals, which aren't counted, often outweigh it.", "The gradient at Pd1, Pd2 and Pd3 is what is left of large parts that cancel. In our repeats of gradients over 0.3 × 10²¹ V/m² that passed our other checks, our DFT code's and VASP's sizes differed by over a quarter at 3 of 36 sites of Pd.", "The gradient at Au is less sure than the known error says. Those of linear gold(I) were 11 to 38% too small, and those of square-planar gold(III) up to 1.9 mm/s off, most of all where the measured one is near zero.", "At Ti1, Ti2, Pd1, Pd2 and Pd3, a coarser mesh of k-points may change the gradient by up to a quarter, or by 0.04 × 10²¹ V/m² where it is small."]}, "run_times": {"this_property": ["Our DFT code, r²SCAN single point with electric field gradients (24 atoms, 480 k-points, spin-polarised): 4.0 min on 16 vCPUs (Intel Xeon).", "Our DFT code, r²SCAN single point with electric field gradients on a coarser k-mesh as a check (24 atoms, 240 k-points, spin-polarised): 91 s on 16 vCPUs (Intel Xeon).", "Our DFT code, r²SCAN single point (24 atoms, 320 k-points, spin-polarised): 1.8 min on 16 vCPUs (AMD EPYC).", "Together these used 2.0 vCPU-hours."]}}